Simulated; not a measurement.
{"material": "amorphous SiO₂/largely crystalline HfO₂ with an oxide layer of 50% Ce and 50% Yb, at 3.6×10¹⁴ cations/cm²", "family": "thinner and thicker dipole layers between amorphous silica and largely crystalline hafnia", "design": {"dopant": "Ce", "codopant": "Yb", "share": 50, "cations": 4}, "added_cations_1e14_per_cm2": {"Ce": 1.81, "Yb": 1.81}, "method": "Learned potentials made this structure. NEP89 quenched the two films, and PET-MAD relaxed them, and then, with every mass set to 25 u, melted the middle of the stack at 5000 K, held it at 3200 K for 4.5 ps, cooled it to 1400 K in 9 ps and then to 100 K, and relaxed it. r²SCAN in VASP at 420 eV (PAW, Γ point, dipole correction) then relaxed it for up to 12 steps, towards 0.12 eV/Å. Atoms tagged 0 stayed where the potentials put them, and those tagged 2 moved as one body. A threshold shift is the vacuum step of a blank, which is the same stack with a layer of HfO₂, less this stack's. The learned potential is poor for open 4f shells, so it melted Lu in place of Yb, and only the DFT relaxation tells the two apart. There Yb is trivalent, with its 4f electrons held in the core, so their levels are left out of the gap. Our DFT code has no PAW file of Eu, Gd or Yb with 4f in the core, so VASP calculated these cells. The undoped ones are our DFT code's. The blank's layer has as many cations as this one. What HSE06 adds to the blank is taken from a blank with eight. No cell was tested for whether bonds still join the silica to the hafnia.", "check_against_measurements": "At this dose the method failed its check. With La, Al and Y, mean shifts from the blank were 0.165 V off, where predicting no shift gives 0.166, though the three came out in the measured order. From the stack with no layer, which wasn't the check's zero, they were 0.05 V off. The measured values were interpolated or scaled from other doses, and the other elements and quantities are unchecked at this one. No measured shift was compared for Ce. No measured shift was compared for Yb.", "limits": "There is no silicon channel, gate metal or fixed charge, and the layer was put at the interface by hand. The potentials have no explicit long-range electrostatics. PET-MAD's energies favour large dipoles more than r²SCAN's do, so it probably exaggerates differences between layers. The slab's free faces can set its gap. The melt's height is fixed by an assumed volume for each oxide, which the added thickness mostly repeats.", "note": "This is one small glass. Its step scatters from glass to glass by 0.6 to 1.2 V, depending on the layer, so only the mean of many is a prediction. A state's shares are of its weight inside VASP's PAW spheres, and another division would give other shares.", "zero_of_the_shifts": "The blank only adds HfO₂ to HfO₂, which should shift nothing, yet its vacuum step lies 0.21 ± 0.05 V from that of the stack with no layer, for an unknown cause. So the zero of these shifts is unsure by about that much, and those from the blank were mostly more negative than the measured ones.", "threshold_shift_of_all_cells_V": {"mean": -0.228, "standard_error": 0.074, "cells": 122, "mean_from_the_stack_with_no_layer": -0.015}, "r2SCAN": {"vacuum_step_hafnia_less_silica_eV": -2.179, "slab_gap_eV": 1.282, "highest_filled_state_shares": {"O": 0.94, "Si": 0.01, "Hf": 0.01, "Yb": 0.03, "Ce": 0.0}, "lowest_empty_state_shares": {"O": 0.01, "Si": 0.0, "Hf": 0.0, "Yb": 0.0, "Ce": 0.99}, "threshold_shift_V": 0.93, "largest_force_left_eV_per_angstrom": 0.244, "dopants": {"Ce": {"effective_coordination_number": 4.27, "oxygen_bond_angstrom": 2.207, "share_of_its_oxygens_on_Si": 0.5, "share_of_its_oxygens_on_Hf": 0.5}, "Yb": {"effective_coordination_number": 5.68, "oxygen_bond_angstrom": 2.228, "share_of_its_oxygens_on_Si": 0.54, "share_of_its_oxygens_on_Hf": 0.54}}, "Si_O_Si_bridges": 42, "oxygens_on_one_Si": 12, "O_O_bonds": 0}, "structure_from_the_learned_potentials": {"cell_angstrom": [10.5, 10.5, 28.0], "elements": "O O O O O O O O O O Si O O Si O Si O Si Si Si O O Si O Si Si O O O O O O O O O Si Si Si Si O O O O Si Si Si Si O O O O O O Si O Si Si Si O Si Si O O O Si O O O O O O O Hf O O Hf O O O Hf Hf O Hf O Hf Hf Hf Hf O Hf O O Hf O O O Hf Hf Hf O O O O O O O O O O O O Hf Hf O Hf Hf O O O Hf O O Hf O O O O O Hf O O O O O O Hf O O Hf O O O O Hf O Yb O Ce O O O O O Ce Yb", "tags": "00000010100110011001011100111000000101111111001101010010101110101011111111121122221111221121212211222221111222121122121111112121212212212211222211111111111", "positions_angstrom": [[5.554, 1.892, 6.353], [6.562, 4.452, 5.845], [10.26, 9.547, 7.791], [0.335, 1.472, 8.909], [4.855, 10.169, 7.718], [3.696, 0.195, 5.377], [0.002, 6.548, 10.608], [0.95, 10.071, 5.464], [1.91, 7.958, 12.311], [6.982, 8.707, 7.819], [5.445, 3.518, 6.648], [4.389, 9.027, 15.119], [4.544, 0.909, 11.329], [2.313, 3.588, 6.281], [0.058, 5.784, 8.056], [3.472, 7.429, 9.691], [1.139, 5.381, 12.889], [0.138, 5.9, 6.442], [1.889, 1.726, 8.513], [5.464, 8.503, 14.009], [4.656, 7.613, 8.623], [2.188, 6.824, 8.881], [8.196, 10.179, 14.225], [6.325, 5.381, 10.396], [2.177, 0.62, 5.837], [10.296, 10.442, 9.119], [5.216, 6.892, 14.14], [2.193, 0.027, 12.073], [8.173, 3.768, 9.595], [8.821, 9.131, 5.76], [3.919, 3.954, 6.19], [5.776, 3.847, 8.237], [0.394, 7.495, 6.092], [2.238, 0.575, 7.446], [6.264, 9.827, 5.577], [5.57, 10.201, 11.422], [7.304, 8.705, 6.205], [3.004, 1.359, 11.497], [0.927, 5.969, 9.365], [9.031, 10.14, 12.806], [8.858, 10.414, 9.918], [6.966, 3.312, 11.825], [3.11, 8.943, 10.176], [0.355, 5.196, 11.493], [7.601, 5.665, 6.288], [6.919, 4.729, 9.042], [8.537, 0.411, 11.438], [5.1, 9.129, 12.561], [7.612, 5.646, 7.91], [2.825, 2.187, 12.872], [9.173, 5.46, 5.841], [1.709, 9.808, 15.582], [2.057, 3.175, 7.829], [10.387, 9.056, 6.248], [0.68, 9.612, 10.231], [5.102, 0.3, 6.234], [6.151, 4.744, 11.939], [5.566, 8.991, 8.583], [3.822, 6.476, 10.884], [1.874, 9.134, 11.246], [8.428, 3.33, 11.143], [7.103, 7.134, 5.75], [4.687, 4.657, 12.525], [1.957, 2.213, 5.415], [6.227, 1.875, 15.106], [1.336, 4.87, 5.931], [5.867, 9.402, 10.076], [10.064, 2.105, 17.034], [1.244, 4.583, 10.242], [9.091, 9.822, 15.488], [2.621, 1.749, 9.965], [6.961, 0.414, 11.725], [4.797, 3.302, 17.225], [1.334, 2.066, 18.959], [10.281, 7.525, 17.009], [1.322, 7.485, 21.09], [7.001, 8.983, 14.363], [8.252, 7.231, 18.845], [8.322, 6.119, 22.566], [10.072, 4.82, 22.195], [4.824, 2.236, 21.093], [4.824, 6.116, 22.562], [10.094, 6.061, 18.473], [6.23, 9.528, 17.382], [1.31, 3.374, 17.072], [1.521, 8.53, 17.147], [6.57, 10.068, 22.192], [6.575, 4.823, 22.193], [1.307, 4.775, 18.618], [6.768, 0.572, 18.446], [6.571, 8.596, 20.8], [2.942, 1.883, 16.813], [1.321, 2.234, 21.095], [4.898, 1.011, 14.85], [1.321, 8.925, 22.616], [8.32, 0.867, 22.57], [4.752, 8.244, 16.97], [10.022, 0.783, 18.516], [10.07, 10.07, 22.193], [3.073, 3.346, 20.809], [10.072, 3.346, 20.807], [8.319, 8.926, 22.613], [4.826, 3.676, 22.62], [4.841, 7.204, 18.904], [3.464, 9.506, 17.857], [6.324, 6.905, 16.701], [4.81, 4.619, 18.787], [4.819, 0.867, 22.565], [10.072, 8.596, 20.803], [3.072, 8.597, 20.803], [1.401, 7.279, 18.986], [8.322, 7.484, 21.088], [3.069, 5.814, 18.491], [7.47, 1.16, 14.365], [4.821, 7.484, 21.089], [3.073, 4.82, 22.195], [3.163, 4.406, 16.907], [1.323, 6.115, 22.564], [8.441, 6.408, 15.242], [6.596, 5.874, 18.529], [10.074, 4.701, 16.875], [1.09, 10.072, 18.38], [6.708, 5.449, 14.952], [2.98, 7.102, 16.87], [8.323, 3.677, 22.62], [8.246, 2.031, 18.934], [10.069, 6.067, 20.608], [5.608, 3.405, 15.114], [8.322, 2.233, 21.095], [9.507, 4.36, 11.906], [1.321, 3.674, 22.623], [3.064, 0.818, 20.609], [4.824, 1.742, 18.776], [3.072, 6.069, 20.609], [10.068, 0.818, 20.61], [2.902, 0.759, 18.497], [4.822, 8.924, 22.616], [6.569, 0.818, 20.609], [8.426, 3.408, 17.221], [6.666, 1.834, 16.779], [1.319, 0.866, 22.567], [6.574, 6.068, 20.606], [6.575, 3.347, 20.806], [3.07, 10.071, 22.194], [9.129, 1.916, 11.435], [8.229, 8.309, 16.667], [8.52, 10.026, 18.304], [2.84, 0.642, 14.506], [7.135, 5.482, 13.035], [8.245, 3.788, 15.188], [6.568, 4.436, 17.066], [0.992, 3.551, 15.099], [8.408, 4.749, 18.731], [9.986, 4.864, 14.532], [3.259, 6.213, 12.773]]}, "structure_after_r2SCAN": {"cell_angstrom": [10.5, 10.5, 28.0], "elements": "O O O O O O O O O O Si O O Si O Si O Si Si Si O O Si O Si Si O O O O O O O O O Si Si Si Si O O O O Si Si Si Si O O O O O O Si O Si Si Si O Si Si O O O Si O O O O O O O Hf O O Hf O O O Hf Hf O Hf O Hf Hf Hf Hf O Hf O O Hf O O O Hf Hf Hf O O O O O O O O O O O O Hf Hf O Hf Hf O O O Hf O O Hf O O O O O Hf O O O O O O Hf O O Hf O O O O Hf O Yb O Ce O O O O O Ce Yb", "tags": "00000010100110011001011100111000000101111111001101010010101110101011111111121122221111221121212211222221111222121122121111112121212212212211222211111111111", "positions_angstrom": [[5.554, 1.892, 6.353], [6.562, 4.452, 5.845], [10.26, 9.547, 7.791], [0.335, 1.472, 8.909], [4.855, 10.169, 7.718], [3.696, 0.195, 5.377], [0.067, 6.72, 10.56], [0.95, 10.071, 5.464], [2.0, 8.226, 12.423], [6.982, 8.707, 7.819], [5.445, 3.518, 6.648], [4.265, 9.503, 15.027], [4.631, 1.207, 11.16], [2.313, 3.588, 6.281], [0.058, 5.784, 8.056], [3.433, 7.485, 9.654], [1.161, 5.661, 12.845], [0.138, 5.9, 6.442], [1.889, 1.726, 8.513], [5.393, 8.987, 13.979], [4.656, 7.613, 8.623], [2.163, 6.97, 8.776], [8.077, 10.706, 14.231], [6.364, 5.499, 10.369], [2.177, 0.62, 5.837], [10.296, 10.442, 9.119], [5.194, 7.373, 14.051], [2.334, 0.241, 12.041], [8.146, 3.781, 9.62], [8.821, 9.131, 5.76], [3.919, 3.954, 6.19], [5.776, 3.847, 8.237], [0.394, 7.495, 6.092], [2.238, 0.575, 7.446], [6.264, 9.827, 5.577], [5.618, 10.469, 11.286], [7.304, 8.705, 6.205], [3.089, 1.572, 11.416], [0.951, 6.08, 9.316], [8.966, 10.444, 12.871], [8.892, 10.47, 9.961], [7.098, 3.618, 11.984], [3.15, 9.004, 10.187], [0.429, 5.375, 11.453], [7.601, 5.665, 6.288], [6.919, 4.729, 9.042], [8.58, 0.603, 11.419], [5.094, 9.541, 12.509], [7.612, 5.646, 7.91], [2.894, 2.491, 12.73], [9.173, 5.46, 5.841], [1.536, 10.313, 15.431], [2.057, 3.175, 7.829], [10.387, 9.056, 6.248], [0.729, 9.712, 10.273], [5.102, 0.3, 6.234], [6.343, 5.087, 11.974], [5.566, 8.991, 8.583], [3.655, 6.479, 10.848], [1.958, 9.318, 11.269], [8.495, 3.491, 11.179], [7.103, 7.134, 5.75], [4.954, 5.121, 12.741], [1.957, 2.213, 5.415], [6.134, 2.399, 15.067], [1.336, 4.87, 5.931], [5.879, 9.497, 10.056], [9.895, 2.758, 16.923], [1.294, 4.718, 10.221], [8.919, 10.484, 15.556], [2.622, 1.866, 9.924], [6.997, 0.694, 11.589], [4.604, 3.929, 17.083], [1.16, 2.742, 18.832], [10.108, 8.153, 16.899], [1.152, 8.193, 20.942], [6.896, 9.502, 14.419], [8.075, 7.902, 18.719], [8.151, 6.827, 22.418], [9.902, 5.528, 22.047], [4.654, 2.944, 20.946], [4.654, 6.824, 22.415], [9.918, 6.702, 18.335], [6.051, 10.167, 17.353], [1.121, 4.025, 16.942], [1.337, 9.151, 17.055], [6.4, 10.777, 22.044], [6.404, 5.531, 22.045], [1.139, 5.449, 18.482], [6.632, 1.227, 18.351], [6.4, 9.304, 20.653], [2.732, 2.519, 16.675], [1.151, 2.942, 20.947], [4.809, 1.495, 15.004], [1.15, 9.633, 22.468], [8.15, 1.575, 22.422], [4.586, 8.894, 16.933], [9.847, 1.442, 18.391], [9.9, 10.778, 22.046], [2.902, 4.054, 20.661], [9.902, 4.054, 20.659], [8.148, 9.634, 22.465], [4.655, 4.384, 22.472], [4.651, 7.874, 18.805], [3.264, 10.184, 17.708], [6.117, 7.54, 16.635], [4.638, 5.285, 18.633], [4.648, 1.575, 22.417], [9.902, 9.304, 20.655], [2.902, 9.305, 20.655], [1.229, 7.952, 18.867], [8.151, 8.192, 20.94], [2.896, 6.458, 18.367], [7.308, 1.669, 14.224], [4.651, 8.192, 20.941], [2.903, 5.528, 22.048], [2.992, 5.045, 16.776], [1.152, 6.823, 22.416], [8.214, 6.946, 15.248], [6.417, 6.502, 18.398], [9.901, 5.335, 16.764], [0.914, 10.759, 18.198], [6.545, 5.952, 14.818], [2.814, 7.746, 16.784], [8.152, 4.385, 22.472], [8.1, 2.718, 18.829], [9.899, 6.775, 20.46], [5.447, 3.905, 15.064], [8.152, 2.942, 20.947], [9.566, 4.565, 11.86], [1.151, 4.382, 22.475], [2.894, 1.526, 20.461], [4.647, 2.421, 18.618], [2.902, 6.777, 20.461], [9.897, 1.526, 20.462], [2.714, 1.432, 18.357], [4.651, 9.632, 22.468], [6.399, 1.526, 20.461], [8.268, 4.048, 17.115], [6.657, 2.43, 16.688], [1.148, 1.574, 22.42], [6.403, 6.776, 20.458], [6.404, 4.055, 20.658], [2.9, 10.78, 22.046], [9.221, 2.086, 11.427], [8.027, 8.905, 16.628], [8.344, 10.69, 18.27], [2.801, 1.084, 14.444], [7.351, 5.95, 12.972], [8.087, 4.31, 15.088], [6.393, 5.05, 16.942], [0.775, 4.171, 15.005], [8.222, 5.432, 18.597], [9.75, 5.456, 14.374], [3.252, 6.482, 12.799]]}, "run_times": ["melt and quench of 2 cells with the learned potential PET-MAD, 64 runs (155 atoms): 1,972 to 4,486 s each on 4 vCPUs (AMD EPYC, Intel Xeon).", "r²SCAN relaxation in VASP, 128 runs (155 atoms): 1,279 to 12,850 s each on 16 vCPUs (AMD EPYC, Intel Xeon).", "HSE06 single point in VASP, 4 runs (155 atoms): 1,274 to 2,523 s each on 16 vCPUs (AMD EPYC, Intel Xeon)."]}